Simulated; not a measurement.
{"formula": "C10H7ClN4", "space_group": "P-1", "property": "spin–orbit splittings at the band edges", "method": {"name": "r²SCAN with spin–orbit coupling", "program": "dft", "known_error": "In our tests on 11 semiconductors with no atom heavier than tellurium, r²SCAN's split-off energies were typically 5% under the measured ones (in Carrier and Wei, arXiv:cond-mat/0403409), while its gaps are usually too narrow, and its spin splittings have had only one test against measurement (Sakano et al., arXiv:1205.3005)."}, "notes": ["The bands, and so the gap, were made self-consistent with spin–orbit coupling, with no atom moved.", "The crystal has an inversion, which with time reversal keeps every level twofold, so no band's spins are split.", "Coordinates of k are in the reciprocal axes of the conventional cell.", "The remaining notes are on the crystal's structure and ground state.", "In a crystal of molecules, the gap in r²SCAN+rVV10 was typically 35 to 45% narrower than by G₀W₀ in our tests."], "values": {"r²SCAN_gap_without_the_coupling_eV": 3.26, "r²SCAN_gap_with_the_coupling_eV": 3.26, "valence_top_at": "near k = (−0.48, 0.33, 0.1)", "conduction_bottom_at": "zone-boundary point k = (0.5, 0, −0.5)", "valence_spin_splitting_meV": 0, "valence_spin_splitting_coefficient_α_eV_Å": 0, "conduction_spin_splitting_meV": 0, "conduction_spin_splitting_coefficient_α_eV_Å": 0}, "structure": {"cell": {"a": 4.012, "b": 10.998, "c": 11.194, "alpha": 113.42, "beta": 91.97, "gamma": 100.33}, "sites": [["C", "2i", 0.0183, 0.1226, 0.1676], ["C", "2i", 0.0256, 0.8243, 0.4833], ["C", "2i", 0.0331, 0.1187, 0.387], ["C", "2i", 0.0498, 0.8235, 0.6984], ["C", "2i", 0.1663, 0.7086, 0.4367], ["C", "2i", 0.1943, 0.7071, 0.6503], ["C", "2i", 0.2254, 0.675, 0.0723], ["C", "2i", 0.2508, 0.6501, 0.519], ["C", "2i", 0.2736, 0.6564, 0.7446], ["C", "2i", 0.2837, 0.6487, 0.9365], ["H", "2i", -0.0351, 0.6853, 0.0901], ["H", "2i", 0.0459, 0.1334, 0.5836], ["H", "2i", 0.1282, 0.033, 0.1299], ["H", "2i", 0.1521, 0.0318, 0.3503], ["H", "2i", 0.2117, 0.6636, 0.335], ["H", "2i", 0.2959, 0.5959, 0.0972], ["H", "2i", 0.3619, 0.5615, 0.4807], ["N", "2i", 0.0403, 0.8279, 0.9172], ["N", "2i", 0.1855, 0.7181, 0.8689], ["N", "2i", 0.4227, 0.5563, 0.7378], ["N", "2i", 0.4277, 0.5522, 0.8585], ["Cl", "2i", 0.4921, 0.8348, 0.1876]], "relaxed_in": "r²SCAN+rVV10", "starting_structure": "a measured one from the Crystallography Open Database"}, "ground_state": {"method": "r²SCAN+rVV10", "program": "dft", "energy_above_hull_meV_per_atom": 320, "magnetic_order": "none"}, "notes_on_the_results": {"notes": ["Without the coupling, neither edge is a threefold level that lies clear of the other bands, so no split-off energy is given.", "The remaining notes are on the crystal's structure and ground state.", "Its volume ends 6% smaller than in the measured structure from which it began. The calculation leaves out thermal and zero-point expansion."]}, "run_times": {"this_property": ["r²SCAN single point, 2 runs (44 atoms): 5 s (20 k-points) and 14 s (108 k-points) on 16 vCPUs (AMD EPYC).", "r²SCAN single point with band energies, 3 runs (44 atoms, 20 k-points): from 9 s (bands at 15 k-points) to 22 s (bands at 106 k-points) on 16 vCPUs (AMD EPYC), summing to 45 s.", "r²SCAN+SOC single point with band energies (44 atoms, 20 k-points, with a search for the band edges over many further k-points): 21 s on 16 vCPUs (AMD EPYC).", "Together these used 23 vCPU-minutes."]}}